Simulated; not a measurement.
{"formula": "Ti2CrPt", "space_group": "P4/mmm", "property": "surface energy and work function", "of": {"face": "(1 0 1)", "termination": "half a plane of Cr, with Ti at 0.73 Å beneath it as cut"}, "method": {"name": "r²SCAN on a slab", "program": "dft", "known_error": "In our r²SCAN tests on four faces of Fe and Ni, work functions were 0.25 to 1.0 eV too low, and Fe's mean surface energy matched measurement; other magnets' are untested."}, "notes": ["The slab was started in the crystal's magnetic order, and no other was tried at the face.", "The surface stress is rough: in our test on one face of a metal, it went from 0.8 to 1.9 N/m with the mesh and the thickness.", "The moments are sizes, for each element's outermost atoms, however deep those lie. Each is within a sphere whose radius is about 0.4 of its atom's shortest bond, so a change in that bond at the face changes the value by that alone.", "The cut leaves half of one plane on each side, and a face that ends in a whole plane can have very different values.", "The slab is bare and stoichiometric. A learned potential (PET-OMat) chose its cut and starting positions, from which r²SCAN relaxed it. A reconstruction may have been missed, and no other thickness was tried.", "The values leave out spin–orbit coupling.", "The remaining notes are on the crystal's structure and ground state.", "r²SCAN puts the magnetic metals Cr, Fe and Co too low in energy beside many of their compounds, so one that has been made can seem unstable, most of all where that element is among its competing phases.", "r²SCAN can give a metal moments that are too large, or that the real one lacks, and can choose the wrong order."], "values": {"surface_energy_J_per_m2": 2.15, "work_function_eV": 3.77, "tensile_surface_stress_averaged_over_directions_N_per_m": 1.5, "outer_atoms_move_out_from_slab_middle_A": {"Cr": -0.04}, "moment_within_spheres_of_topmost_atoms_μB": {"Cr": 3.46, "Ti": 0.68}, "their_moment_within_spheres_in_the_crystal_μB": {"Cr": 1.22, "Ti": 0.35}}, "structure": {"cell": {"a": 3.102, "c": 6.115}, "sites": [["Ti", "2g", 0, 0, 0.2355], ["Cr", "1c", 0.5, 0.5, 0], ["Pt", "1d", 0.5, 0.5, 0.5]], "relaxed_in": "r²SCAN", "starting_structure": "a calculated one from the Alexandria database", "slab": {"atoms": 32, "thickness_A": 11.1, "surface_cell": {"a": 3.1, "b": 13.71, "gamma": 90.0}}}, "ground_state": {"method": "r²SCAN", "program": "dft", "energy_above_hull_meV_per_atom": 71, "magnetic_order": "ferromagnetic"}, "notes_on_the_results": {"notes": ["The cut breaks 18.8 Ti–Cr (2.62 Å), 18.8 Ti–Pt (2.73 Å), 14.1 Ti–Ti (3.10 to 3.23 Å), 4.7 Cr–Pt (3.06 Å) and 4.7 Pt–Pt (3.10 Å) bonds per nm², for the two new faces together.", "Another cut of this face gives 2.16 J/m², as the mean of its two sides."]}, "run_times": {"this_property": ["The learned potential PET-OMat, first guess at the structure, which DFT may not use (4 atoms): 8 s on 4 vCPUs (Intel Xeon).", "The learned potential PET-OMat, screening and relaxations of candidate slabs, 3 runs (at most 96 atoms): from 24 s (1 face) to 1.7 min (14 faces) on 16 vCPUs, summing to 2.6 min.", "r²SCAN relaxation in a fixed cell, 6 runs (spin-polarised, cell with vacuum): from 17 s (12 atoms, 144 k-points, 5 steps) to 1.7 min (32 atoms, 36 k-points, 6 steps) on 16 vCPUs (AMD EPYC), summing to 6.1 min.", "r²SCAN single point, 9 runs (spin-polarised): from 19 s (8 atoms, 1,890 k-points) to 97 s (32 atoms, 72 k-points, cell with vacuum) on 16 vCPUs, summing to 7.7 min.", "r²SCAN single point, 3 runs (4 atoms, spin-polarised): from 26 s (3,402 k-points) to 50 s (3,456 k-points) on 4 vCPUs, summing to 2.1 min.", "Together these used 4.5 vCPU-hours.", "These runs were for 6 cuts of its faces together."]}}